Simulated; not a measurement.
{"material": "amorphous SiO₂/largely crystalline HfO₂ with an oxide layer of 50% Al and 50% Ga", "family": "dipole layers between amorphous silica and largely crystalline hafnia", "design": {"dopant": "Ga", "codopant": "Al", "share": 50}, "added_cations_1e14_per_cm2": {"Al": 3.63, "Ga": 3.63}, "method": "Learned potentials made this structure. NEP89 quenched the two films, and PET-MAD relaxed them, and then, with every mass set to 25 u, melted the middle of the stack at 5000 K, held it at 3200 K for 4.5 ps, cooled it to 1400 K in 9 ps and then to 100 K, and relaxed it. r²SCAN at 500 eV (PAW, Γ point, dipole correction) then relaxed it for up to 12 steps, towards 0.12 eV/Å. Atoms tagged 0 stayed where the potentials put them, and those tagged 2 moved as one body. The undoped stacks' and crystalline oxides' values were calculated beforehand in the DFT code, with the same PAW files. A threshold shift is the vacuum step of a blank, which is the same stack with a layer of HfO₂, less this stack's.", "check_against_measurements": "This method missed its check: for six elements, differences between mean shifts were 0.32 V off, where 0.25 was allowed and predicting no change gives 0.44. That supports a large change's direction, and not its size. The other quantities are unchecked. Measured with Al alone, in other stacks: +40 mV for each 10¹⁴/cm² (Suarez-Segovia et al., IEEE Electron Device Letters), and +0.12 V for 0.56 nm of its oxide (Zheng et al., IEEE Transactions on Electron Devices, 2022). No measured shift was compared for Ga.", "limits": "There is no silicon channel, gate metal or fixed charge, and the layer was put at the interface by hand. The potentials have no explicit long-range electrostatics. PET-MAD's energies favour large dipoles more than r²SCAN's do, so it probably exaggerates differences between layers. The slab's free faces can set its gap. The melt's height is fixed by an assumed volume for each oxide, which the added thickness mostly repeats.", "note": "This is one small glass. Its step scatters from glass to glass by 0.6 to 1.2 V, depending on the layer, so only the mean of many is a prediction. A state's shares are as the DFT code divides it among the atoms, and another division would give other shares.", "zero_of_the_shifts": "The blank only adds HfO₂ to HfO₂, which should shift nothing, yet its vacuum step lies 0.26 ± 0.05 V from that of the stack with no layer, for an unknown cause. So the zero of these shifts is unsure by about that much, and those from the blank were mostly more negative than the measured ones.", "threshold_shift_of_all_cells_V": {"mean": 0.173, "standard_error": 0.076, "cells": 128, "mean_from_the_stack_with_no_layer": 0.437}, "r2SCAN": {"vacuum_step_hafnia_less_silica_eV": -0.579, "slab_gap_eV": 3.407, "highest_filled_state_shares": {"O": 0.95, "Si": 0.0, "Hf": 0.05, "Al": 0.0, "Ga": 0.0}, "lowest_empty_state_shares": {"O": 0.56, "Si": 0.06, "Hf": 0.09, "Al": 0.03, "Ga": 0.26}, "threshold_shift_V": -1.42, "largest_force_left_eV_per_angstrom": 0.097, "dopants": {"Al": {"effective_coordination_number": 4.08, "oxygen_bond_angstrom": 1.779, "share_of_its_oxygens_on_Si": 0.44, "share_of_its_oxygens_on_Hf": 0.56}, "Ga": {"effective_coordination_number": 3.79, "oxygen_bond_angstrom": 1.854, "share_of_its_oxygens_on_Si": 0.5, "share_of_its_oxygens_on_Hf": 0.64}}, "Si_O_Si_bridges": 41, "oxygens_on_one_Si": 14, "O_O_bonds": 0}, "HSE06_on_that_structure": {"vacuum_step_hafnia_less_silica_eV": -0.62, "slab_gap_eV": 4.46}, "structure_from_the_learned_potentials": {"cell_angstrom": [10.5, 10.5, 29.0], "elements": "O O O O Si O O Si O O O Si O O Si O O Si O O O O O O O O O O Si O Si O Si O O Si O Si O O O O Si O Si O O Si O O Si Si Si O O Si O O O O O Si Si O Si Si O Si Si Si O O O O O O O O O O O Hf Hf O Hf Hf O O O O O O O O O O O O O Hf O Hf O Hf O O O Hf O O O O Hf O O O O O Hf O Hf O Hf Hf Hf Hf Hf Hf Hf Hf O O O Hf Hf O O Hf O O O Hf O Hf O Al O Al O O Ga Ga Al O O O O Al O Ga O Ga O O", "tags": "10111101010011110011001101001001100010001001010101010111000000010100100111211111222121211122212122222212121112221111221211211111212212222222111211111111111111111111", "positions_angstrom": [[0.791, 1.576, 10.278], [8.316, 8.392, 5.623], [5.5, 6.628, 11.412], [3.043, 1.818, 12.464], [1.996, 6.951, 12.403], [4.731, 9.214, 13.193], [6.318, 6.711, 5.445], [1.87, 6.245, 15.213], [1.421, 1.264, 5.699], [3.963, 9.69, 10.318], [6.534, 1.057, 6.124], [5.37, 5.598, 6.136], [4.311, 1.826, 10.13], [4.161, 5.182, 9.824], [9.725, 6.529, 11.697], [9.038, 5.785, 13.026], [9.181, 1.003, 5.765], [1.27, 0.757, 8.996], [1.055, 3.893, 17.585], [8.659, 0.278, 11.904], [0.269, 9.429, 5.899], [5.67, 9.144, 5.931], [9.902, 3.8, 10.16], [9.085, 6.18, 10.264], [2.613, 5.385, 7.74], [0.401, 2.954, 12.504], [7.86, 4.992, 8.301], [8.038, 2.604, 7.481], [3.59, 2.742, 11.285], [3.978, 0.631, 5.899], [2.709, 4.539, 6.355], [0.776, 6.034, 11.802], [2.685, 8.767, 10.026], [3.137, 3.019, 6.653], [5.168, 0.045, 8.197], [8.206, 8.943, 8.524], [3.147, 7.514, 9.103], [0.126, 0.5, 6.282], [1.202, 4.577, 5.763], [2.591, 0.856, 8.069], [6.303, 0.196, 10.656], [9.595, 8.329, 7.945], [6.825, 8.054, 6.206], [9.368, 3.483, 15.037], [2.78, 1.459, 6.568], [4.636, 3.874, 11.856], [8.992, 4.563, 5.961], [0.692, 3.09, 10.862], [10.44, 6.802, 5.971], [5.729, 1.073, 14.528], [10.389, 5.257, 6.444], [4.456, 5.422, 11.394], [3.793, 6.082, 8.58], [9.645, 8.047, 12.184], [1.559, 2.072, 15.018], [5.246, 10.023, 14.496], [3.939, 5.173, 5.468], [8.042, 10.459, 7.958], [7.034, 8.044, 7.835], [0.086, 0.824, 7.894], [4.993, 6.322, 7.537], [9.786, 8.22, 6.33], [7.77, 4.099, 6.951], [8.147, 8.925, 10.093], [9.235, 4.966, 9.17], [4.934, 0.356, 9.786], [6.305, 4.276, 6.293], [5.329, 0.082, 6.574], [7.513, 9.83, 11.271], [7.97, 1.132, 6.846], [10.423, 5.112, 8.078], [2.174, 8.23, 11.476], [7.719, 5.983, 18.869], [6.184, 6.758, 13.988], [5.764, 7.024, 23.501], [10.417, 8.478, 18.207], [5.588, 4.137, 15.291], [4.499, 3.466, 19.99], [1.006, 6.896, 16.395], [4.603, 0.015, 19.87], [8.527, 1.772, 21.739], [1.807, 8.769, 23.128], [4.393, 0.02, 22.028], [1.183, 4.97, 14.523], [9.641, 3.522, 22.028], [8.896, 7.087, 17.824], [5.805, 5.267, 21.545], [7.209, 2.191, 17.394], [9.631, 9.083, 14.476], [10.42, 6.193, 18.906], [8.206, 7.018, 23.554], [2.954, 0.02, 23.552], [3.278, 5.271, 21.74], [2.413, 6.01, 18.819], [0.514, 7.022, 23.5], [9.83, 3.42, 19.831], [5.764, 3.52, 23.503], [0.556, 8.768, 21.542], [2.955, 3.52, 23.555], [1.806, 5.27, 23.127], [8.206, 0.019, 23.552], [7.059, 8.769, 23.129], [9.646, 0.323, 19.827], [1.807, 1.768, 23.128], [2.709, 8.367, 18.055], [0.555, 5.271, 21.541], [8.396, 7.009, 15.894], [0.367, 10.423, 18.307], [5.124, 7.109, 19.765], [3.278, 1.771, 21.739], [8.529, 8.769, 21.738], [8.526, 5.271, 21.738], [8.146, 7.642, 14.084], [7.061, 3.201, 19.693], [5.637, 6.901, 16.567], [7.068, 0.489, 19.472], [8.205, 3.522, 23.555], [5.805, 1.762, 21.546], [3.372, 10.214, 17.426], [0.554, 1.761, 21.544], [0.95, 4.617, 19.374], [5.128, 9.065, 17.826], [7.057, 1.768, 23.13], [6.172, 9.207, 19.556], [6.153, 4.983, 19.518], [4.16, 6.82, 18.036], [8.545, 1.932, 19.076], [5.819, 2.374, 16.035], [4.392, 3.521, 22.032], [5.448, 1.858, 19.321], [2.955, 7.02, 23.553], [5.806, 8.768, 21.545], [2.094, 0.64, 18.667], [9.643, 0.021, 22.026], [7.058, 5.27, 23.13], [3.278, 8.77, 21.738], [0.514, 3.522, 23.497], [4.393, 7.022, 22.029], [5.765, 0.021, 23.501], [0.514, 0.02, 23.5], [7.137, 8.686, 12.4], [0.253, 2.78, 16.222], [7.627, 8.632, 18.11], [9.643, 7.021, 22.026], [4.051, 9.874, 15.563], [1.289, 7.288, 18.133], [3.278, 5.996, 12.414], [5.601, 7.813, 12.661], [6.701, 9.22, 15.014], [4.952, 4.995, 18.014], [10.152, 4.368, 13.699], [9.919, 9.828, 12.723], [5.23, 5.819, 15.243], [1.438, 10.03, 16.4], [2.241, 3.567, 10.689], [1.702, 7.496, 13.978], [1.028, 10.453, 13.312], [1.597, 1.673, 13.363], [3.441, 6.123, 15.549], [0.972, 9.262, 14.869], [1.455, 9.706, 9.532], [6.477, 8.484, 16.647], [9.842, 1.454, 17.442], [4.56, 1.557, 17.433]]}, "structure_after_r2SCAN": {"cell_angstrom": [10.5, 10.5, 29.0], "elements": "O O O O Si O O Si O O O Si O O Si O O Si O O O O O O O O O O Si O Si O Si O O Si O Si O O O O Si O Si O O Si O O Si Si Si O O Si O O O O O Si Si O Si Si O Si Si Si O O O O O O O O O O O Hf Hf O Hf Hf O O O O O O O O O O O O O Hf O Hf O Hf O O O Hf O O O O Hf O O O O O Hf O Hf O Hf Hf Hf Hf Hf Hf Hf Hf O O O Hf Hf O O Hf O O O Hf O Hf O Al O Al O O Ga Ga Al O O O O Al O Ga O Ga O O", "tags": "10111101010011110011001101001001100010001001010101010111000000010100100111211111222121211122212122222212121112221111221211211111212212222222111211111111111111111111", "positions_angstrom": [[0.782, 1.544, 10.285], [8.316, 8.392, 5.623], [5.688, 6.433, 11.408], [3.001, 1.713, 12.415], [2.043, 6.928, 12.329], [4.664, 8.96, 13.193], [6.318, 6.711, 5.445], [1.967, 6.146, 15.07], [1.421, 1.264, 5.699], [3.934, 9.678, 10.294], [6.534, 1.057, 6.124], [5.37, 5.598, 6.136], [4.31, 1.802, 10.116], [4.183, 5.149, 9.791], [9.786, 6.448, 11.711], [9.166, 5.678, 13.063], [9.181, 1.003, 5.765], [1.27, 0.757, 8.996], [1.192, 3.261, 17.755], [8.584, 0.196, 11.992], [0.269, 9.429, 5.899], [5.67, 9.144, 5.931], [9.909, 3.774, 10.141], [9.081, 6.135, 10.292], [2.613, 5.385, 7.74], [0.382, 2.859, 12.514], [7.86, 4.992, 8.301], [8.038, 2.604, 7.481], [3.556, 2.682, 11.28], [3.978, 0.631, 5.899], [2.709, 4.539, 6.355], [0.85, 6.002, 11.701], [2.657, 8.762, 10.003], [3.137, 3.019, 6.653], [5.168, 0.045, 8.197], [8.206, 8.943, 8.524], [3.146, 7.501, 9.1], [0.126, 0.5, 6.282], [1.202, 4.577, 5.763], [2.591, 0.856, 8.069], [6.268, 0.12, 10.689], [9.595, 8.329, 7.945], [6.825, 8.054, 6.206], [9.612, 3.468, 15.25], [2.78, 1.459, 6.568], [4.61, 3.803, 11.843], [8.992, 4.563, 5.961], [0.67, 3.054, 10.881], [10.44, 6.802, 5.971], [5.512, 0.839, 14.569], [10.389, 5.257, 6.444], [4.529, 5.345, 11.354], [3.793, 6.082, 8.58], [9.663, 7.965, 12.157], [1.6, 1.896, 15.002], [5.083, 9.776, 14.526], [3.939, 5.173, 5.468], [8.042, 10.459, 7.958], [7.034, 8.044, 7.835], [0.086, 0.824, 7.894], [4.993, 6.322, 7.537], [9.786, 8.22, 6.33], [7.77, 4.099, 6.951], [8.139, 8.918, 10.094], [9.235, 4.966, 9.17], [4.928, 0.328, 9.791], [6.305, 4.276, 6.293], [5.329, 0.082, 6.574], [7.469, 9.742, 11.317], [7.97, 1.132, 6.846], [10.423, 5.112, 8.078], [2.135, 8.237, 11.439], [7.523, 5.789, 19.07], [6.202, 6.565, 14.015], [5.545, 6.733, 23.509], [10.24, 8.045, 18.274], [5.542, 3.918, 15.295], [4.289, 3.194, 19.995], [0.994, 6.691, 16.199], [4.398, -0.299, 19.876], [8.307, 1.481, 21.746], [1.587, 8.478, 23.135], [4.174, -0.271, 22.036], [1.434, 4.906, 14.219], [9.421, 3.231, 22.036], [8.651, 6.757, 17.85], [5.585, 4.976, 21.553], [7.079, 1.893, 17.317], [9.596, 8.915, 14.497], [10.232, 5.613, 18.422], [7.986, 6.727, 23.561], [2.735, -0.271, 23.56], [3.058, 4.98, 21.748], [2.207, 5.715, 18.777], [0.294, 6.731, 23.507], [9.626, 3.121, 19.808], [5.545, 3.229, 23.511], [0.337, 8.477, 21.55], [2.735, 3.229, 23.563], [1.586, 4.979, 23.135], [7.986, -0.272, 23.559], [6.839, 8.478, 23.136], [9.426, 0.003, 19.842], [1.587, 1.477, 23.135], [2.513, 8.044, 17.95], [0.335, 4.98, 21.549], [8.363, 6.753, 15.877], [0.152, 10.029, 18.373], [4.884, 6.814, 19.759], [3.058, 1.48, 21.747], [8.309, 8.478, 21.746], [8.306, 4.98, 21.745], [8.149, 7.448, 14.12], [6.842, 2.912, 19.623], [5.698, 6.614, 16.674], [6.852, 0.213, 19.464], [7.986, 3.23, 23.563], [5.585, 1.471, 21.553], [3.182, 9.933, 17.465], [0.335, 1.47, 21.551], [0.778, 4.271, 19.345], [4.931, 8.78, 17.838], [6.838, 1.477, 23.137], [5.982, 8.917, 19.575], [5.933, 4.698, 19.536], [3.995, 6.54, 17.993], [8.347, 1.624, 19.044], [5.623, 2.144, 16.074], [4.172, 3.23, 22.039], [5.218, 1.562, 19.374], [2.735, 6.728, 23.561], [5.586, 8.477, 21.553], [1.874, 0.231, 18.757], [9.424, -0.27, 22.034], [6.838, 4.979, 23.137], [3.058, 8.479, 21.746], [0.295, 3.231, 23.505], [4.173, 6.731, 22.036], [5.545, -0.27, 23.509], [0.294, -0.271, 23.507], [7.121, 8.566, 12.422], [0.29, 2.345, 16.33], [7.475, 8.406, 18.137], [9.423, 6.73, 22.034], [3.851, 9.578, 15.555], [1.107, 6.905, 17.966], [3.385, 6.059, 12.314], [5.625, 7.614, 12.68], [6.556, 9.025, 15.06], [4.776, 4.706, 17.984], [10.285, 4.259, 13.803], [9.842, 9.711, 12.771], [5.28, 5.617, 15.286], [1.259, 9.865, 16.419], [2.222, 3.529, 10.697], [1.782, 7.45, 13.908], [0.962, 10.344, 13.32], [1.572, 1.546, 13.34], [3.506, 6.032, 15.527], [0.962, 9.103, 14.839], [1.44, 9.689, 9.475], [6.317, 8.304, 16.684], [9.676, 1.08, 17.462], [4.373, 1.269, 17.471]]}, "run_times": ["melt and quench of 2 cells with the learned potential PET-MAD, 64 runs (164 atoms): 2,013 to 5,082 s each on 4 vCPUs (AMD EPYC, Intel Xeon).", "r²SCAN relaxation, 128 runs (164 atoms): 107 to 628 s each on 16 vCPUs (AMD EPYC, Intel Xeon).", "HSE06 single point, 4 runs (164 atoms): 346 to 918 s each on 16 vCPUs (AMD EPYC, Intel Xeon)."]}